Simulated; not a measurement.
{"formula": "Ru2HfSi", "space_group": "Fm-3m", "property": "dielectric response", "method": {"name": "r²SCAN perturbation theory, at 0 K", "program": "dft", "known_error": "In our tests against measurements, in r²SCAN, electronic permittivities over 5, in transition metals' compounds, were typically 16% too high (12 crystals), and static ones over 40 were from 6 to 130% too high, the largest worst (8, mostly measured at room temperature)."}, "notes": ["In our tests on crystals that have gaps under 1.5 eV and no Pb or Bi, the electronic permittivity was up to 40% off.", "The indices and the reflectance, at normal incidence, hold well below the gap and above the vibrations, and the polarisability is by Clausius and Mossotti's relation.", "The listed frequencies are harmonic, at Γ and transverse, with each degenerate set given once. Stability away from Γ wasn't calculated.", "The values leave out spin–orbit coupling.", "The remaining notes are on the crystal's structure and ground state.", "In an intermetallic compound, boride, carbide or silicide of a transition metal, the gap in r²SCAN can be too wide as well as too narrow."], "caution": "Some of these results are doubtful; see the notes after them.", "values": {"static_permittivity": 53.6, "electronic_permittivity": 26.5, "ionic_permittivity": 27.2, "refractive_index": 5.14, "principal_refractive_indices": [5.143, 5.143, 5.143], "birefringence": 0.0, "reflectance_below_the_gap": 0.455, "electronic_polarisability_Å3_per_formula_unit": 12.4, "static_permittivity_tensor": [[53.6, 0, 0], [0, 53.6, 0], [0, 0, 53.6]], "electronic_permittivity_tensor": [[26.5, 0, 0], [0, 26.5, 0], [0, 0, 26.5]], "born_charges_e": [{"site": "Ru", "mean": -5.18}, {"site": "Hf", "mean": 5.83}, {"site": "Si", "mean": 4.53}], "infrared_active_frequencies_cm-1": [197, 244], "permittivity_that_each_adds": [18.8, 8.37], "other_optical_frequencies_cm-1": [248], "highest_polar_longitudinal_frequency_cm-1": 310}, "structure": {"cell": {"a": 6.146}, "sites": [["Ru", "8c", 0.25, 0.25, 0.25], ["Hf", "4a", 0, 0, 0], ["Si", "4b", 0.5, 0.5, 0.5]], "relaxed_in": "r²SCAN", "starting_structure": "a calculated one from the Open Quantum Materials Database"}, "ground_state": {"method": "r²SCAN", "program": "dft", "energy_above_hull_meV_per_atom": 0, "magnetic_order": "none"}, "notes_on_the_results": {"notes": ["The k-mesh may be coarse for the vibrations. It wasn't refined further, since a small error in their forces would change the static permittivity by under 4%.", "The least direct gap is only 0.43 eV in r²SCAN, whose gaps are usually too narrow, so the electronic permittivity and the figures that grow with it may be too large. In our tests r²SCAN's ε∞ was 7% above measurement in GaAs, but 29% in Cu₂O, whose band edge has d states.", "Of the 27.2 that the ions add to the mean permittivity, 18.8 comes from the vibration at 197 cm⁻¹ (kinetic energy 50% Ru and 49% Hf) and 8.37 from that at 244 cm⁻¹ (91% Si). The polar vibrations' mean frequency, weighted by what each adds and taken over inverse squares, is 209 cm⁻¹.", "The lowest optical vibration's kinetic energy is 50% Ru and 49% Hf, and the highest one's 100% Ru.", "The structure's symmetry forbids piezoelectricity."]}, "run_times": {"this_property": ["r²SCAN DFPT Γ-point phonons, permittivity and Born charges with their ground state (4 atoms, 9×9×9 k-mesh, 14×14×14 k-mesh for the density and further k-points of its own for the field's response): 35 s on 4 vCPUs (AMD EPYC)."]}}